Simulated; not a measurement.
{"formula": "ZnSb", "space_group": "Pbca", "property": "an insulator's quasiparticle gap, as photoemission measures it", "method": {"name": "G₀W₀, starting from the crystal as relaxed in r²SCAN", "program": "dft", "settings": {"start": "PBE"}, "as_run": ["G₀W₀ from PBE, by the DFT code, on the structure that r²SCAN relaxed in the DFT code, with the screening's full dependence on frequency and without spin–orbit coupling or phonons."], "by_quantity": ["band gap, least direct gap: G₀W₀ from PBE"], "in_general": "One step of many-body perturbation theory corrects a starting functional's band edges for screened exchange and correlation. Excitons, phonons and spin–orbit coupling, which usually lower absorption edges, are left out. Started from r²SCAN it averaged 0.1 eV above 24 simple solids' measured gaps, and started from HSE06 0.3, scattering by 0.2. From r²SCAN, shallow filled d levels left gaps too narrow, by 1.4 eV in CuCl and 0.5 in ZnO, probably partly because our basis is incomplete. The DFT code calculates the quasiparticle levels. Our own scripts extrapolate them in plane waves and k-points, interpolate the corrections onto the crystal's denser bands, and for heavy atoms may estimate spin–orbit coupling from its effect in r²SCAN.", "caveats": ["One step of GW depends on its start. From PBE it usually leaves gaps too narrow, most with shallow filled d levels, or where it more than doubles PBE's gap."]}, "notes": ["G₀W₀ from PBE, by the DFT code, on the structure that r²SCAN relaxed in the DFT code, with the screening's full dependence on frequency and without spin–orbit coupling or phonons."], "caution": "Some of these results are doubtful; see the notes after them.", "values": {"band_gap_by_G₀W₀_from_PBE_in_eV": 0.43, "least_direct_gap_by_G₀W₀_from_PBE_in_eV": 0.67, "excess_of_the_least_direct_gap_over_the_band_gap_by_G₀W₀_from_PBE_in_eV": 0.24}, "structure": {"cell": {"a": 6.22, "b": 7.729, "c": 8.138}, "sites": [["Zn", "8c", 0.0366, 0.1041, 0.1269], ["Sb", "8c", 0.1416, 0.5832, 0.8914]], "relaxed_in": "r²SCAN", "starting_structure": "a measured one from the Crystallography Open Database"}, "notes_on_the_results": {"notes": ["Band gap by G₀W₀: 0.43 eV, indirect, from a point near k = (0.43, 0, 0) to a point near k = (0.27, 0.24, 0.12). At their nearest, the two edges' k-points lie 0.27 Å⁻¹ apart. The least direct gap is 0.67 eV, at a point near k = (0.47, 0, 0). Here k is in the reciprocal axes of the conventional cell.", "In PBE, G₀W₀'s two edge states lie 0.17 eV apart. With bare exact exchange in place of PBE's exchange and correlation they would lie 3.6 eV apart, so screening takes back 3.2 eV. The quasiparticles' weights Z are 0.76 at the top and 0.76 at the bottom.", "Convergence: 32 k-points, with the screening and the empty bands cut off at 100 eV, give an unconverged 0.38 eV. Extrapolating the mesh, from 16 and 32 points, changes that by +0.05 eV. Extrapolating the basis, by runs with harder PAW files and cutoffs of up to 260 eV on a coarser mesh, and by a remainder that is fitted to higher cutoffs in small cells, changes it by +0.01 eV. An edge lies between the mesh's points, where the correction is interpolated. The numerical error is about ±0.08 eV, mostly from the basis.", "So narrow a gap in PBE screens too strongly, and one step of GW from it is unreliable. Spin–orbit coupling narrows r²SCAN's gap by 0.02 eV."], "on_the_method": {"caveats": ["So narrow a gap in PBE screens too strongly, and one step of GW from it is unreliable.", "An edge lies between the mesh's points, where the correction is interpolated. The numerical error is about ±0.08 eV, mostly from the basis."], "uncertainty_of_the_calculation": {"band gap": "0.08 eV"}}}, "run_times": {"this_calculation": ["G₀W₀@PBE quasiparticle energies with their ground state, 2 runs (16 atoms): 2.4 min (2 k-points, 2,047 bands, 165 eV screening cutoff) and 5.8 min (16 k-points, 996 bands, 100 eV screening cutoff) on 16 vCPUs (AMD EPYC).", "G₀W₀@PBE quasiparticle energies with their ground state, 2 runs (16 atoms): 8.5 min (2 k-points, 3,889 bands, 260 eV screening cutoff) and 20 min (32 k-points, 996 bands, 100 eV screening cutoff) on 60 vCPUs (AMD EPYC).", "G₀W₀@PBE quasiparticle energies with their ground state, 2 runs (16 atoms, 2 k-points): 1.7 min (996 bands, 100 eV screening cutoff) and 3.3 min (1,120 bands, 105 eV screening cutoff) on 4 vCPUs (AMD EPYC).", "r²SCAN single point with band energies, 2 runs (16 atoms, 72 k-points): 15 s (bands at 4 k-points) and 17 s (bands at 7 k-points) on 4 vCPUs (AMD EPYC).", "r²SCAN+SOC single point with band energies (16 atoms, 48 k-points, with a search for the band edges over many further k-points): 16 min on 16 vCPUs (AMD EPYC).", "Together these used 35 vCPU-hours."]}}